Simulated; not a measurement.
{"formula": "AgRuSbO6", "space_group": "C2/c", "property": "relaxed structure and formation energy", "method": {"name": "r²SCAN", "program": "dft", "known_error": "On oxides and halides in our tests, it missed measured formation enthalpies by 0.07 eV per atom and volumes by 1% on average. Its competing phases and elements may have used any of our builds. Put on one zero, their energies agreed within 0.13 meV per atom in nine of ten, but about one magnetic run in fifty ended in another state."}, "notes": ["A learned potential took the relaxation's first steps, and DFT finished it. No distortion of lower symmetry was looked for, except any that an order of spins or orbitals brings, so the crystal may be unstable against one.", "The values with spin–orbit coupling rest on a further run, with no atom moved and the spins started along c. All the others leave it out.", "The hull is built from a list of measured and predicted phases of these elements, in the same method. Most of those were relaxed by a learned potential and then loosely by DFT, which in a few left the potential's cell as it was.", "In our tests the cohesive energies of 22 transition metals missed by 0.4 eV per atom on average, and a compound carries its elements' errors in proportion.", "A label such as O1 counts that element's sites, in the structure's order.", "The formation energy is relative to fcc Ag, hcp Ru, rhombohedral Sb and O₂ molecules.", "Our list of phases has no other structure of this formula, so none was compared.", "Without a U, r²SCAN can turn an insulating oxide or halide with moments into a metal.", "The magnetic orders were compared without spin–orbit coupling, which is strong on Ru, and can change which is lowest.", "r²SCAN can give a metal moments that are too large, or that the real one lacks, and can choose the wrong order."], "caution": "Some of these results are doubtful; see the notes after them.", "values": {"formation_energy_eV_per_atom": -0.992, "energy_above_hull_meV_per_atom": 50, "cohesive_energy_eV_per_atom": 4.19, "band_gap_eV": 0.0, "states_at_fermi_level_per_eV_per_atom": 0.03, "unenhanced_sommerfeld_coefficient_mJ_per_K2_per_mol_of_atoms": 0.06, "density_g_per_cm3": 6.32, "volume_Å3_per_atom": 12.46, "magnetic_order": "ferrimagnetic", "kind_of_order_is_decided_in_this_method": false, "net_moment_μB_per_formula_unit": 2.0, "formation_energy_with_spin_orbit_eV_per_atom": -0.988, "band_gap_with_spin_orbit_eV": 0.0, "states_at_fermi_level_with_spin_orbit_per_eV_per_atom": 0.02, "dimensions_of_bonding": 3, "is_polar": false, "nearest_neighbours_Å": {"Ru–O": 1.91, "Sb–O": 1.99, "Ag–O": 2.18}, "neighbours": {"Ag": "6 O (2 at 2.18, 2 at 2.23 and 2 at 2.60 Å) [AgO₆ octahedron, uneven bonds, angles 85 to 95°]", "Ru": "6 O (2 at 1.91, 2 at 1.96 and 2 at 1.97 Å) [RuO₆ octahedron, angles 81 to 95°]", "Sb": "6 O (4 at 1.99 and 2 at 2.00 Å) [SbO₆ octahedron, angles 79 to 97°]", "O1": "1 Ru at 1.91 Å, 1 Sb at 1.99 Å (Ru–O–Sb 99°) and 1 Ag at 2.60 Å", "O2": "1 Ru at 1.97 Å, 1 Sb at 2.00 Å and 1 Ag at 2.18 Å", "O3": "1 Ru at 1.96 Å, 1 Sb at 1.99 Å and 1 Ag at 2.23 Å"}, "shortest_distances_of_other_pairs_Å": {"Ru–Sb": 2.97, "Ag–Sb": 3.68, "Ag–Ru": 3.7}, "lowest_mixture_of_other_formulas": [{"formula": "AgSbO3", "space_group": "Fd-3m", "share_of_atoms": 0.556, "formation_energy_eV_per_atom": -1.151, "structure_is_from": "the Materials Project"}, {"formula": "Ru2O5", "space_group": "C2/c", "share_of_atoms": 0.389, "formation_energy_eV_per_atom": -1.031, "structure_is_from": "Alexandria"}, {"formula": "O2", "space_group": "C2/m", "share_of_atoms": 0.056, "formation_energy_eV_per_atom": -0.028, "structure_is_from": "the Materials Project"}], "energy_above_that_mixture_meV_per_atom": 50}, "structure": {"cell": {"a": 5.331, "b": 8.862, "c": 9.552, "beta": 96.31}, "sites": [["Ag", "4a", 0, 0, 0], ["Ru", "4e", 0, 0.33, 0.25], ["Sb", "4e", 0, 0.665, 0.25], ["O", "8f", 0.1058, 0.4912, 0.1383], ["O", "8f", 0.1629, 0.1802, 0.1366], ["O", "8f", 0.1711, 0.1855, 0.6368]], "relaxed_in": "r²SCAN", "before_relaxation": {"source": "a calculated one from the Alexandria database", "space_group": "P-31c", "cell": {"a": 5.291, "c": 9.712}, "sites": [["Ag", "2b", 0, 0, 0], ["Ru", "2c", "1/3", "2/3", 0.25], ["Sb", "2d", "2/3", "1/3", 0.25], ["O", "12i", 0.0097, 0.3795, 0.1373]]}}, "notes_on_the_results": {"notes": ["The states at the Fermi level are averaged over about 0.1 eV. Its bands overlap so little that this average may be what gives it most of them, so they and the Sommerfeld coefficient are only rough.", "The crystal's relaxation began in space group P-31c with 18 atoms in the primitive cell, and didn't keep that symmetry.", "Through its 6 O, Ag shares corners with 6 Ru and 6 Sb. Through its 6 O, Ru shares edges with 3 Sb, and corners with 6 Ag. Through its 6 O, Sb shares edges with 3 Ru, and corners with 6 Ag.", "The magnetic order is undecided, since the lowest states are too close to rank with confidence.", "The starting structure's symmetry leaves electrons in a partly filled degenerate level, so strains that split it were tried too, and led to this state.", "It has no gap, as the valence and conduction bands overlap, by at least 0.07 eV.", "With spin–orbit coupling any gap is at most 0.05 eV."]}, "run_times": {"relaxation_and_ground_state": ["The learned potential PET-MAD, first guess at the structure, which DFT may not use (18 atoms): 12 s on 4 vCPUs (Intel Xeon).", "r²SCAN single point, 6 runs (18 atoms): from 11 s (150 k-points, light settings) to 29 s (150 k-points, spin-polarised, light settings) on 4 vCPUs (AMD EPYC), summing to 1.8 min.", "r²SCAN single point, 19 runs (spin-polarised): from 8 s (18 atoms, 150 k-points, light settings) to 84 s (36 atoms, 300 k-points) on 16 vCPUs (AMD EPYC), summing to 7.9 min.", "r²SCAN relaxation, 6 runs (spin-polarised): from 18 s (18 atoms, 196 k-points, 6 steps) to 61 s (36 atoms, 90 k-points, 10 steps) on 16 vCPUs (AMD EPYC), summing to 4.2 min.", "r²SCAN single point, 3 runs (spin-polarised, light settings): from 17 s (18 atoms, 147 k-points) to 40 s (36 atoms, 64 k-points) on 16 vCPUs (AMD EPYC), summing to 76 s.", "r²SCAN single point with band energies, 4 runs (18 atoms, 432 k-points, spin-polarised): from 21 s (bands at 19 k-points) to 52 s (bands at 310 k-points) on 16 vCPUs (AMD EPYC), summing to 2.2 min.", "r²SCAN single point with density of states (18 atoms, 108 k-points, 864-point k-mesh for the density of states, spin-polarised): 22 s on 16 vCPUs (AMD EPYC).", "r²SCAN+SOC single point with density of states (18 atoms, 108 k-points, 864-point k-mesh for the density of states): 15 min on 16 vCPUs (AMD EPYC).", "r²SCAN+SOC single point with band energies (18 atoms, 108 k-points, bands at 19 k-points): 35 s on 16 vCPUs (AMD EPYC).", "Together these used 8.5 vCPU-hours."]}}